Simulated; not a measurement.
{"formula": "Tl2Sr3I8", "space_group": "C2/m", "property": "relaxed structure and formation energy", "method": {"name": "r²SCAN+rVV10", "program": "our DFT code"}, "notes": ["A learned potential took the relaxation's first steps, and DFT finished it. No distortion of lower symmetry was looked for, except any that an order of spins or orbitals brings, so the crystal may be unstable against one.", "The values with spin–orbit coupling rest on a further run, with no atom moved. All the others leave it out. In our tests on six compounds, our DFT code and VASP differed by 0.01 eV per atom on average in the coupling's effect on the formation energy.", "The hull is built from a list of measured and predicted phases of these elements, in the same method. Most of those were relaxed by a learned potential and then loosely by DFT, which in a few left the potential's cell as it was.", "Without spin–orbit coupling, which lowers free atoms of Tl, Pb, Bi and Po, the cohesive energy is too high.", "A label such as Sr1 counts that element's sites, in the structure's order.", "Our list of phases has no other structure of this formula, so none was compared.", "Without spin–orbit coupling, the gap in r²SCAN+rVV10 of a halide of Tl or Pb is typically about 10% too narrow.", "With spin–orbit coupling a gap in r²SCAN+rVV10 is usually too narrow, so it needn't be nearer the real one than the gap without."], "values": {"formation_energy_eV_per_atom": -1.524, "energy_above_hull_meV_per_atom": 56, "cohesive_energy_eV_per_atom": 3.23, "band_gap_eV": 3.97, "gap_is_direct": false, "least_direct_gap_eV": 4.07, "density_g_per_cm3": 4.5, "volume_Å3_per_atom": 47.9, "magnetic_order": "none", "formation_energy_with_spin_orbit_eV_per_atom": -1.483, "band_gap_with_spin_orbit_eV": 3.41, "least_direct_gap_with_spin_orbit_eV": 3.45, "dimensions_of_bonding": 3, "is_polar": false, "nearest_neighbours_Å": {"Sr–I": 3.22, "Tl–I": 3.45}, "neighbours": {"Tl": "6 I at 3.45 to 3.62 Å [TlI₆ trigonal prism]", "Sr1": "6 I (4 at 3.25 and 2 at 3.29 Å) [SrI₆ octahedron]", "Sr2": "6 I (2 at 3.22, 2 at 3.27 and 2 at 3.33 Å) [SrI₆ octahedron, angles 85 to 95°]", "I1": "3 Sr (1 at 3.29 and 2 at 3.33 Å) and 1 Tl at 3.62 Å", "I2": "2 Sr at 3.22 Å and 1 Tl at 3.45 Å", "I3": "2 Sr at 3.25 and 3.27 Å and 2 Tl at 3.47 and 3.54 Å"}, "lowest_mixture_of_other_formulas": [{"formula": "TlSr2I5", "space_group": "P2_1/c", "share_of_atoms": 0.923, "formation_energy_eV_per_atom": -1.652, "structure_is_from": "the Materials Project"}, {"formula": "TlI", "space_group": "Cmcm", "share_of_atoms": 0.077, "formation_energy_eV_per_atom": -0.724, "structure_is_from": "the Materials Project"}], "energy_above_that_mixture_meV_per_atom": 56}, "structure": {"cell": {"a": 17.141, "b": 9.405, "c": 8.138, "beta": 108.31}, "sites": [["Tl", "4i", 0.2606, 0, 0.8394], ["Sr", "2a", 0, 0, 0], ["Sr", "4h", 0, 0.2598, 0.5], ["I", "4i", 0.112, 0, 0.4103], ["I", "4i", 0.379, 0, 0.5659], ["I", "8j", 0.1146, 0.2414, 0.9053]], "relaxed_in": "r²SCAN+rVV10", "before_relaxation": {"source": "a calculated one from the Alexandria database", "space_group": "C2/m", "cell": {"a": 17.341, "b": 9.686, "c": 8.331, "beta": 108.39}, "sites": [["Tl", "4i", 0.2671, 0, 0.8431], ["Sr", "2a", 0, 0, 0], ["Sr", "4h", 0, 0.2587, 0.5], ["I", "4i", 0.1088, 0, 0.4083], ["I", "4i", 0.3828, 0, 0.5661], ["I", "8j", 0.1156, 0.2326, 0.9]]}}, "notes_on_the_results": {"notes": ["Through its 6 I, Tl shares edges with 2 Tl and 3 Sr, and corners with 7 Sr. Through its 6 I, Sr1 shares edges with 2 Tl and 4 Sr, and corners with 6 Tl. Through its 6 I, Sr2 shares edges with 2 Tl and 4 Sr, and corners with 4 Tl.", "The formation energy is relative to hcp Tl, fcc Sr (ferromagnetic in r²SCAN+rVV10, unlike the real metal; the moments lower that metal by about 8 meV per Sr atom) and solid I₂.", "No moments survive from a start with parallel spins.", "The band gap is indirect, from a point near k = (0.08, 0.56, 0) to the zone-boundary point k = (1, 0, 0). At their nearest, the two edges' k-points lie 0.30 Å⁻¹ apart. The least direct gap lies at the zone-boundary point k = (1, 0, 0). Here k is in the reciprocal axes of the conventional cell."], "on_the_method": {"known_error": "On compounds with a large volume per atom in our tests, it missed measured formation enthalpies by 0.06 eV per atom and volumes by 1.7% on average. Its competing phases and elements may have used any of our builds. Put on one zero, their energies agreed within 0.13 meV per atom in nine of ten, but about one magnetic run in fifty ended in another state."}}, "run_times": {"relaxation_and_ground_state": ["The learned potential PET-MAD, first guess at the structure, which DFT may not use (13 atoms): 10 s on 4 vCPUs (Intel Xeon).", "Our DFT code, r²SCAN+rVV10 single point (13 atoms, 24 k-points, spin-polarised): 15 s on 16 vCPUs (Intel Xeon).", "Our DFT code, r²SCAN+rVV10 single point (13 atoms, 12 k-points): 13 s on 4 vCPUs (Intel Xeon).", "Our DFT code, r²SCAN+rVV10 relaxation, 2 runs (13 atoms): 19 s (24 k-points, 6 steps) and 20 s (72 k-points, 2 steps) on 16 vCPUs (Intel Xeon).", "Our DFT code, r²SCAN+rVV10 single point with band energies, 3 runs (13 atoms, 24 k-points): from 10 s (bands at 15 k-points) to 25 s (bands at 60 k-points) on 16 vCPUs (Intel Xeon), summing to 57 s.", "Our DFT code, r²SCAN+rVV10+SOC single point with band energies, 2 runs (13 atoms, 12 k-points): 17 s (with a search for the band edges over many further k-points) and 58 s (bands at 11 k-points) on 16 vCPUs.", "Together these used 51 vCPU-minutes."]}}